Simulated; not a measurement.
{"formula": "In4Ga5", "space_group": "I4/mmm", "property": "plasma frequency and Fermi velocity", "method": {"name": "r²SCAN", "program": "The DFT code and BoltzTraP2 26.3.1", "known_error": "In our tests on 28 metals, its plasma frequencies missed the measured ones by 13% in the median and were mostly too high, most of all in the magnets Fe and FeSn, at 1.7 and 2.6 times the measured."}, "notes": ["BoltzTraP2 interpolated the bands from 13617 irreducible k-points. The sums over the Fermi surface are at 300 K, without spin–orbit coupling. The plasma frequency is Drude's, unscreened. All electrons are taken to have one mean free path λ, which isn't calculated. Correlations that make electrons heavier are left out."], "caution": "The crystal's structure or ground state is in some doubt; see the notes after the results.", "values": {"plasma_frequency_eV": 9.05, "rms_fermi_velocity_1e5_m_per_s": 13.5, "resistivity_times_mean_free_path_1e-16_ohm_m2": 8.44, "lowest_plasma_frequency_eV": 8.83, "highest_plasma_frequency_eV": 9.46, "resistivity_times_mean_free_path_along_best_axis_1e-16_ohm_m2": 7.76, "resistivity_times_mean_free_path_along_worst_axis_1e-16_ohm_m2": 8.82}, "structure": {"cell": {"a": 9.009, "c": 4.813}, "sites": [["In", "8i", 0.3216, 0, 0], ["Ga", "2a", 0, 0, 0], ["Ga", "8h", 0.3436, 0.3436, 0]], "relaxed_in": "r²SCAN", "starting_structure": "a calculated one from the Alexandria database"}, "ground_state": {"method": "r²SCAN", "program": "dft", "energy_above_hull_meV_per_atom": 105, "magnetic_order": "none"}, "notes_on_the_results": {"notes": ["The plasma frequency is 8.83 eV in the ab plane and 9.46 along c, with a root mean square of 9.05. On their own k-mesh, these sums have 0.38 states per eV and atom at the Fermi level.", "The resistivity times λ is 8.82 × 10⁻¹⁶ Ω m² in the ab plane and 7.76 along c, with a harmonic mean of 8.44.", "The remaining notes are on the crystal's structure and ground state.", "The crystal's relaxation moved far from the starting structure."]}, "run_times": {"this_property": ["r²SCAN single point with band energies (9 atoms, 256 k-points, bands at 46 k-points): 14 s on 4 vCPUs (AMD EPYC).", "r²SCAN single point with band energies, 19 runs (9 atoms, 256 k-points): from 10 s (bands at 120 k-points) to 44 s (bands at 2,269 k-points) on 16 vCPUs (AMD EPYC), summing to 8.4 min.", "BoltzTraP2, band interpolation and Boltzmann transport, 5 runs (9 atoms, 8 bands): from 15 s (120 irreducible k-points) to 36 s (1,739 irreducible k-points) on 4 vCPUs, summing to 1.9 min.", "BoltzTraP2, band interpolation and Boltzmann transport, 2 runs (9 atoms, 8 bands): 2.0 min (4,973 irreducible k-points) and 21 min (13,617 irreducible k-points) on 32 vCPUs.", "Together these used 15 vCPU-hours."]}}